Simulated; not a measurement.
{"formula": "Tl2Sc2SnS6", "space_group": "C2/m", "property": "Bader charges", "method": {"name": "r²SCAN+rVV10, with Bader's analysis of the density", "program": "our DFT code", "known_error": "In our tests on over 100 crystals, our DFT code's and VASP's mean charges of an element differed by 0.01 e in the median, and by about 0.3 e at most, in perchlorates, where our DFT code's match a calculation with all the electrons."}, "notes": ["A Bader charge is not an oxidation state: in a salt it's usually smaller, and in an alloy it also counts how the atoms share the space.", "Our own script averages the atoms' charges, and gives any maximum of the density on a bond between two like atoms of a non-metal or metalloid to those atoms.", "The values leave out spin–orbit coupling.", "The remaining notes are on the crystal's structure and ground state.", "Without spin–orbit coupling, a narrow gap in r²SCAN+rVV10 of a compound of Sb, Te, Hg or Tl can be too wide as well as too narrow."], "structure": {"cell": {"a": 6.459, "b": 11.214, "c": 7.849, "beta": 106.27}, "sites": [["Tl", "4g", 0, 0.1685, 0], ["Sc", "4h", 0, 0.3316, 0.5], ["Sn", "2c", 0, 0, 0.5], ["S", "4i", 0.2648, 0, 0.311], ["S", "8j", 0.2314, 0.1644, 0.6902]], "relaxed_in": "r²SCAN+rVV10", "starting_structure": "a calculated one from the Alexandria database"}, "values": {"mean_charges_e": {"Tl": 0.65, "Sc": 1.88, "Sn": 1.71, "S": -1.13}, "mean_basin_volumes_Å3": {"Tl": 30.2, "Sc": 10.1, "Sn": 14.4, "S": 28.7}}, "ground_state": {"method": "r²SCAN+rVV10", "program": "our DFT code", "energy_above_hull_meV_per_atom": 26, "magnetic_order": "none"}, "notes_on_the_results": {"notes": ["The basins leave out 2% of the cell, where the density is under 0.001 electrons per bohr³."]}, "run_times": {"this_property": ["Our DFT code, r²SCAN+rVV10 single point with Bader charges (11 atoms, 180 k-points): 11 s on 16 vCPUs (Intel Xeon)."]}}